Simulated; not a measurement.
{"formula": "Ta5Nb6W", "space_group": "Immm", "property": "plasma frequency and Fermi velocity", "method": {"name": "r²SCAN", "program": "The DFT code and BoltzTraP2 26.3.1", "known_error": "In our tests on 28 metals, its plasma frequencies missed the measured ones by 13% in the median and were mostly too high, most of all in the magnets Fe and FeSn, at 1.7 and 2.6 times the measured."}, "notes": ["BoltzTraP2 interpolated the bands from 8410 irreducible k-points. The sums over the Fermi surface are at 300 K, without spin–orbit coupling. The plasma frequency is Drude's, unscreened. All electrons are taken to have one mean free path λ, which isn't calculated. Correlations that make electrons heavier are left out."], "values": {"plasma_frequency_eV": 7.21, "rms_fermi_velocity_1e5_m_per_s": 5.47, "resistivity_times_mean_free_path_1e-16_ohm_m2": 5.51, "lowest_plasma_frequency_eV": 6.52, "highest_plasma_frequency_eV": 7.98, "resistivity_times_mean_free_path_along_best_axis_1e-16_ohm_m2": 4.5, "resistivity_times_mean_free_path_along_worst_axis_1e-16_ohm_m2": 6.63}, "structure": {"cell": {"a": 4.654, "b": 6.579, "c": 13.973}, "sites": [["Ta", "2a", 0, 0, 0], ["Ta", "4i", 0, 0, 0.3309], ["Ta", "4j", 0.5, 0, 0.166], ["Nb", "4h", 0, 0.2439, 0.5], ["Nb", "8l", 0, 0.253, 0.1638], ["W", "2d", 0.5, 0, 0.5]], "relaxed_in": "r²SCAN", "starting_structure": "a calculated one from the Alexandria database"}, "ground_state": {"method": "r²SCAN", "program": "dft", "energy_above_hull_meV_per_atom": 24, "magnetic_order": "none"}, "notes_on_the_results": {"notes": ["The plasma frequency is 7.98 eV along b, 7.07 along c and 6.52 along a, with a root mean square of 7.21. On their own k-mesh, these sums have 1.19 states per eV and atom at the Fermi level.", "The resistivity times λ is 4.50 × 10⁻¹⁶ Ω m² along b, 5.85 along c and 6.63 along a, with a harmonic mean of 5.51."]}, "run_times": {"this_property": ["r²SCAN single point with band energies, 21 runs (12 atoms, 192 k-points): from 9 s (bands at 159 k-points) to 87 s (bands at 1,052 k-points) on 16 vCPUs, summing to 16 min.", "BoltzTraP2, band interpolation and Boltzmann transport, 5 runs (12 atoms, 14 bands): from 8 s (66 irreducible k-points) to 49 s (2,800 irreducible k-points) on 4 vCPUs (Intel Xeon), summing to 98 s.", "BoltzTraP2, band interpolation and Boltzmann transport (12 atoms, 14 bands, 8,410 irreducible k-points): 4.2 min on 32 vCPUs (AMD EPYC).", "Together these used 6.7 vCPU-hours."]}}